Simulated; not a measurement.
{"formula": "LaMg2Pd2Sn2", "space_group": "R-3m", "property": "Bader charges", "method": {"name": "r²SCAN, with Bader's analysis of the density", "program": "our DFT code", "known_error": "In our tests on over 100 crystals, our DFT code's and VASP's mean charges of an element differed by 0.01 e in the median, and by about 0.3 e at most, in perchlorates, where our DFT code's match a calculation with all the electrons."}, "notes": ["A Bader charge is not an oxidation state: in a salt it's usually smaller, and in an alloy it also counts how the atoms share the space.", "Our own script averages the atoms' charges, and gives any maximum of the density on a bond between two like atoms of a non-metal or metalloid to those atoms.", "Electrons between the atoms, as in an electride, count as an atom's unless the density has a maximum there.", "The values leave out spin–orbit coupling."], "structure": {"cell": {"a": 4.558, "c": 25.698}, "sites": [["La", "3a", 0, 0, 0], ["Mg", "6c", 0, 0, 0.1383], ["Pd", "6c", 0, 0, 0.4386], ["Sn", "6c", 0, 0, 0.2551]], "relaxed_in": "r²SCAN", "starting_structure": "a calculated one from the Alexandria database"}, "values": {"mean_charges_e": {"La": 1.5, "Mg": 1.55, "Pd": -1.36, "Sn": -0.93}, "mean_basin_volumes_Å3": {"La": 24.6, "Mg": 6.4, "Pd": 27.1, "Sn": 31.2}}, "ground_state": {"method": "r²SCAN", "program": "our DFT code", "energy_above_hull_meV_per_atom": 39, "magnetic_order": "none"}, "run_times": {"this_property": ["Our DFT code, r²SCAN single point with Bader charges (7 atoms, 722 k-points): 19 s on 4 vCPUs (AMD EPYC)."]}}